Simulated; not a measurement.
{"formula": "Cu2InAlS4", "space_group": "I-4", "property": "band gap under pressure", "method": {"name": "r²SCAN, from cells of slightly less and more volume with the shape and atoms relaxed, at 0 K", "program": "dft", "known_error": "In our tests of r²SCAN on nine mostly stiff crystals without moments, the gap's dE/d ln V was on average 1.0 eV from the measured one and its dE/dP 7 meV per GPa, though a soft crystal's error per GPa can be many times that."}, "notes": ["The remaining notes are on the crystal's structure and ground state.", "r²SCAN puts Cu's and Ag's filled d levels too high, so such a compound's gap is typically 0.6 to 1.1 eV too narrow, and can close."], "structure": {"cell": {"a": 5.406, "c": 10.805}, "sites": [["Cu", "2a", 0, 0, 0], ["Cu", "2c", 0, 0.5, 0.25], ["In", "2b", 0, 0, 0.5], ["Al", "2d", 0, 0.5, 0.75], ["S", "8g", 0.2319, 0.2399, 0.8674]], "relaxed_in": "r²SCAN", "starting_structure": "a calculated one from the Materials Project"}, "values": {"gap_slope_with_pressure_meV_per_GPa": 55.3, "gap_slope_with_log_volume_eV": -4.44, "least_direct_gap_slope_with_log_volume_eV": -4.44, "hydrostatic_bulk_modulus_GPa": 80.3}, "ground_state": {"method": "r²SCAN", "program": "dft", "energy_above_hull_meV_per_atom": 5, "band_gap_eV": 1.17, "magnetic_order": "none"}, "notes_on_the_results": {"notes": ["With 2% less and more volume (steps of 0.02 in ln V), and the shape and atoms relaxed, the pressure changes by +1.68 and −1.53 GPa, which is a bulk modulus of 80.3 GPa. Each 1% of volume changes a by 0.35% and c by 0.30%.", "The r²SCAN gap changes by +90 meV when squeezed and by −88 meV when stretched, so dE/d ln V is −4.44 eV and dE/dP is 55.3 meV per GPa.", "The gap stays direct, so the least direct gap has nearly the same slope."]}, "run_times": {"this_property": ["r²SCAN relaxation in a fixed cell, 5 runs (8 atoms, 245 k-points): from 7 s (2 steps) to 11 s (3 steps) on 16 vCPUs (AMD EPYC), summing to 41 s.", "r²SCAN single point with band energies, 3 runs (8 atoms, 75 k-points, bands at 24 k-points): 9 to 10 s each on 4 vCPUs (AMD EPYC), summing to 29 s.", "Together these used 13 vCPU-minutes."]}}